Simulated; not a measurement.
{"material": "amorphous PTaO₅ on monolayer WSe₂", "family": "amorphous insulators on monolayer channels", "design": {"channel": "WSe2", "host": "P", "guest": "Ta", "share": 0.5, "nitrogen": 0}, "what": "one cell of amorphous PTaO₅", "formula": "Ta15O75P15", "method": "Quenched from the melt with the learned potential PET-MAD, which also gave the vibrations, and relaxed with its cell in r²SCAN (our DFT code). The gap with vibrations is from one snapshot, so its difference from the gap at rest is noisy. A gap is at Γ. It passes over one filled level for every 20 anions, and up to as many empty ones that are spread over fewer than ten atoms. The optical permittivity is from r²SCAN in VASP.", "check_against_measurements": {"summary": "This method failed its check, against 20 barriers for holes by photoemission on MoS₂ and WS₂ of one or more layers. A change of insulator was 1.31 eV off (root mean square), where 0.5 was allowed and predicting no change gives 1.28. The values were 1.0 eV off, and the worst, one each of TiO₂ and ZnO, 2.5 eV. Three changes of channel on silica were 0.95 eV off, against 0.57. Six conduction edges by internal photoemission were from 0.4 eV too low to 1.4 eV too high. These figures are from before hydrogen was tethered to the anions in the melt. The channel's gap, which the barrier for electrons subtracts, is unchecked, as are the density, the permittivity and the bonds.", "properties": {}}, "caveats": ["By our own rule, a cell is partly crystallised if its cations' strongest Bragg peak is over half a perfect crystal's. Glassy ones have 0.15 to 0.4 of it, and some lie between.", "The hybrid's gaps of these glasses can miss those of real films by about 2 eV either way. Silica's is 9.9 eV against a measured 8.9 (Afanas'ev and Stesmans, 2000)."], "quench_ps": 14.4, "partly_crystallised": false, "density_g_cm3": 3.879, "optical_permittivity_zz": 2.642, "gap_ev": {"r2scan": 3.726, "hse06": 4.811, "dielectric_dependent_pbe0": 6.813, "dielectric_dependent_pbe0_with_vibrations": 6.713}, "cations": {"P": {"anions_around": 4.0, "median_bond_angstrom": 1.538}, "Ta": {"anions_around": 5.8, "median_bond_angstrom": 1.993}}, "largest_force_left_ev_angstrom": 0.051, "structure_from_learned_potential": {"lattice_angstrom": [[12.351, 0.0, 0.0], [0.0, 12.351, 0.0], [0.0, 0.0, 12.351]], "sites_fractional": [["O", 0.3248, 0.2322, 0.2659], ["O", 0.9745, 0.4458, 0.9062], ["O", 0.0772, 0.2249, 0.1144], ["O", 0.6168, 0.2162, 0.7443], ["O", 0.1772, 0.3596, 0.9937], ["O", 0.4009, 0.8731, 0.7818], ["O", 0.467, 0.9572, 0.2106], ["O", 0.5816, 0.5691, 0.2869], ["Ta", 0.8179, 0.1009, 0.2627], ["O", 0.4406, 0.2746, 0.66], ["Ta", 0.3461, 0.7237, 0.7572], ["O", 0.2084, 0.2702, 0.7965], ["O", 0.595, 0.9841, 0.407], ["Ta", 0.7049, 0.347, 0.688], ["O", 0.5159, 0.7695, 0.3296], ["O", 0.4144, 0.45, 0.5346], ["P", 0.8169, 0.1114, 0.625], ["O", 0.2179, 0.6148, 0.0523], ["O", 0.4449, 0.2597, 0.8594], ["O", 0.3084, 0.6144, 0.4794], ["P", 0.2695, 0.2859, 0.3622], ["P", 0.296, 0.9345, 0.7403], ["Ta", 0.4671, 0.2896, 0.1989], ["O", 0.8228, 0.3517, 0.8024], ["O", 0.6259, 0.7999, 0.5479], ["O", 0.918, 0.3602, 0.1409], ["Ta", 0.247, 0.0108, 0.9937], ["O", 0.2408, 0.83, 0.6917], ["O", 0.7396, 0.6031, 0.4726], ["O", 0.1508, 0.2601, 0.3771], ["P", 0.3834, 0.9099, 0.1333], ["O", 0.3447, 0.4557, 0.8965], ["O", 0.1496, 0.6149, 0.2409], ["O", 0.2835, 0.15, 0.975], ["O", 0.9801, 0.4472, 0.3227], ["O", 0.3956, 0.9479, 0.0122], ["P", 0.016, 0.4683, 0.4393], ["O", 0.9152, 0.1201, 0.5448], ["O", 0.0397, 0.7127, 0.0947], ["P", 0.051, 0.9901, 0.3359], ["O", 0.7922, 0.4095, 0.424], ["O", 0.7169, 0.0464, 0.5675], ["O", 0.2306, 0.9537, 0.8536], ["O", 0.2411, 0.6609, 0.8409], ["Ta", 0.0316, 0.3668, 0.0378], ["P", 0.4097, 0.5722, 0.5398], ["P", 0.5121, 0.2837, 0.7602], ["O", 0.8403, 0.0663, 0.7305], ["O", 0.2772, 0.4116, 0.3321], ["O", 0.9274, 0.5441, 0.4946], ["Ta", 0.486, 0.3051, 0.5032], ["O", 0.0865, 0.0658, 0.431], ["Ta", 0.6127, 0.8907, 0.2649], ["Ta", 0.0321, 0.2034, 0.4797], ["O", 0.0128, 0.3241, 0.7414], ["O", 0.575, 0.4036, 0.1638], ["O", 0.0948, 0.0381, 0.0373], ["O", 0.0927, 0.065, 0.2355], ["O", 0.7309, 0.131, 0.3925], ["O", 0.1771, 0.415, 0.6525], ["O", 0.0608, 0.5057, 0.1014], ["O", 0.7811, 0.2333, 0.6194], ["Ta", 0.3375, 0.5927, 0.9559], ["P", 0.9399, 0.3435, 0.8414], ["O", 0.1164, 0.2205, 0.6124], ["O", 0.572, 0.3975, 0.7673], ["O", 0.4374, 0.6806, 0.8735], ["O", 0.3842, 0.7864, 0.1403], ["O", 0.9617, 0.2585, 0.9301], ["O", 0.5125, 0.6168, 0.4933], ["P", 0.8046, 0.5045, 0.5014], ["O", 0.9203, 0.0958, 0.1343], ["O", 0.1211, 0.5275, 0.4428], ["O", 0.7662, 0.2398, 0.221], ["O", 0.6171, 0.3616, 0.5611], ["O", 0.3959, 0.6163, 0.6559], ["O", 0.0074, 0.3622, 0.5027], ["O", 0.5585, 0.1593, 0.4998], ["Ta", 0.8521, 0.3551, 0.2758], ["O", 0.7147, 0.8059, 0.3395], ["O", 0.5039, 0.3241, 0.3548], ["P", 0.0432, 0.1078, 0.1272], ["O", 0.597, 0.7968, 0.1443], ["Ta", 0.2536, 0.5627, 0.3406], ["O", 0.3719, 0.6113, 0.2704], ["O", 0.9248, 0.0038, 0.3292], ["O", 0.5361, 0.1726, 0.1718], ["O", 0.4332, 0.5928, 0.0734], ["O", 0.7179, 0.9999, 0.2156], ["Ta", 0.6276, 0.7151, 0.4381], ["P", 0.6454, 0.0786, 0.4654], ["Ta", 0.5026, 0.6776, 0.1835], ["P", 0.6395, 0.5057, 0.1933], ["O", 0.6333, 0.5926, 0.1063], ["P", 0.1427, 0.3123, 0.7001], ["O", 0.928, 0.2289, 0.3501], ["O", 0.3308, 0.2634, 0.4668], ["O", 0.3057, 0.0334, 0.6777], ["O", 0.7863, 0.4705, 0.6194], ["O", 0.7536, 0.4716, 0.2252], ["P", 0.1099, 0.6215, 0.1181], ["O", 0.0945, 0.8813, 0.3368], ["Ta", 0.3087, 0.3062, 0.936], ["O", 0.2661, 0.9552, 0.1476], ["O", 0.3829, 0.3195, 0.0677]]}, "structure_after_r2scan": {"lattice_angstrom": [[12.245, -0.024, -0.392], [-0.024, 12.314, -0.246], [-0.392, -0.246, 12.448]], "sites_fractional": [["O", 0.3269, 0.2312, 0.2583], ["O", 0.0065, 0.4392, 0.9152], ["O", 0.0724, 0.2129, 0.1324], ["O", 0.6242, 0.2347, 0.733], ["O", 0.1854, 0.3097, 0.9978], ["O", 0.3643, 0.8606, 0.7738], ["O", 0.4624, 0.9555, 0.2139], ["O", 0.5963, 0.5749, 0.2923], ["Ta", 0.8101, 0.1069, 0.2543], ["O", 0.4444, 0.3025, 0.6541], ["Ta", 0.3169, 0.7048, 0.7558], ["O", 0.2206, 0.2605, 0.7905], ["O", 0.5948, 0.9955, 0.4022], ["Ta", 0.7136, 0.3682, 0.6876], ["O", 0.5204, 0.772, 0.3359], ["O", 0.4071, 0.4714, 0.5072], ["P", 0.8258, 0.1334, 0.6174], ["O", 0.1933, 0.6412, 0.0457], ["O", 0.4581, 0.2725, 0.8504], ["O", 0.3233, 0.6493, 0.4724], ["P", 0.2692, 0.2838, 0.3521], ["P", 0.248, 0.9098, 0.7426], ["Ta", 0.4735, 0.2838, 0.2031], ["O", 0.8369, 0.3696, 0.8027], ["O", 0.6519, 0.8166, 0.5492], ["O", 0.9289, 0.3679, 0.1386], ["Ta", 0.2384, 0.9984, 0.993], ["O", 0.1955, 0.7988, 0.698], ["O", 0.7554, 0.6118, 0.4746], ["O", 0.1541, 0.2444, 0.3651], ["P", 0.3722, 0.9006, 0.1418], ["O", 0.3235, 0.4442, 0.9134], ["O", 0.1663, 0.6234, 0.2441], ["O", 0.2947, 0.1257, 0.9569], ["O", 0.991, 0.4578, 0.3242], ["O", 0.38, 0.9209, 0.0181], ["P", 0.0319, 0.4769, 0.4419], ["O", 0.9168, 0.1417, 0.536], ["O", 0.0008, 0.6545, 0.114], ["P", 0.0379, 0.982, 0.3373], ["O", 0.8047, 0.4173, 0.419], ["O", 0.7252, 0.0645, 0.5572], ["O", 0.1995, 0.925, 0.8615], ["O", 0.2168, 0.6252, 0.8242], ["Ta", 0.0474, 0.3475, 0.0456], ["P", 0.4184, 0.5928, 0.5365], ["P", 0.5218, 0.3032, 0.7558], ["O", 0.8582, 0.0921, 0.7218], ["O", 0.2619, 0.4074, 0.3238], ["O", 0.9451, 0.55, 0.5007], ["Ta", 0.4882, 0.3231, 0.4995], ["O", 0.0829, 0.061, 0.4306], ["Ta", 0.6117, 0.8913, 0.2673], ["Ta", 0.039, 0.2066, 0.4704], ["O", 0.0207, 0.3148, 0.7457], ["O", 0.5799, 0.3992, 0.1737], ["O", 0.088, 0.0342, 0.0366], ["O", 0.0843, 0.0432, 0.2356], ["O", 0.7278, 0.1464, 0.3818], ["O", 0.1788, 0.4196, 0.6707], ["O", 0.1135, 0.4772, 0.1128], ["O", 0.7834, 0.2533, 0.6142], ["Ta", 0.3094, 0.588, 0.9579], ["P", 0.9538, 0.3446, 0.8443], ["O", 0.1241, 0.2244, 0.607], ["O", 0.586, 0.4155, 0.7723], ["O", 0.4034, 0.6831, 0.8854], ["O", 0.3693, 0.7793, 0.1615], ["O", 0.9604, 0.2554, 0.928], ["O", 0.5289, 0.6334, 0.5123], ["P", 0.8201, 0.5116, 0.5015], ["O", 0.9116, 0.0869, 0.1303], ["O", 0.1385, 0.5375, 0.4514], ["O", 0.7699, 0.2475, 0.2071], ["O", 0.6174, 0.3904, 0.5629], ["O", 0.3968, 0.6173, 0.6561], ["O", 0.0288, 0.3683, 0.4962], ["O", 0.564, 0.1783, 0.4928], ["Ta", 0.8615, 0.363, 0.2675], ["O", 0.7207, 0.8124, 0.3421], ["O", 0.503, 0.3396, 0.3547], ["P", 0.0361, 0.0948, 0.1311], ["O", 0.5853, 0.7912, 0.1481], ["Ta", 0.264, 0.5616, 0.3464], ["O", 0.3858, 0.5921, 0.2784], ["O", 0.9128, 0.0075, 0.3258], ["O", 0.547, 0.1661, 0.1954], ["O", 0.4119, 0.5918, 0.0766], ["O", 0.7086, 0.9999, 0.2111], ["Ta", 0.6422, 0.7247, 0.4427], ["P", 0.6482, 0.0956, 0.456], ["Ta", 0.4965, 0.6722, 0.1891], ["P", 0.6418, 0.5063, 0.1969], ["O", 0.6161, 0.5847, 0.1075], ["P", 0.1476, 0.3116, 0.7022], ["O", 0.9314, 0.2342, 0.3425], ["O", 0.3349, 0.2702, 0.4592], ["O", 0.2377, 0.0073, 0.6814], ["O", 0.8042, 0.4795, 0.6171], ["O", 0.7623, 0.48, 0.2187], ["P", 0.1079, 0.6051, 0.1261], ["O", 0.0706, 0.8695, 0.3415], ["Ta", 0.3176, 0.287, 0.9306], ["O", 0.2589, 0.9553, 0.1509], ["O", 0.4004, 0.2975, 0.0619]]}, "run_times": ["r²SCAN and HSE06 on the channel in our DFT code, 2 runs (3 to 12 atoms): 24 to 45 s each on 16 vCPUs (AMD EPYC, Intel Xeon).", "melt, quench and vibrations of the glass with PET-MAD, 6 runs (105 atoms): 805 to 1,474 s each on 4 vCPUs (AMD EPYC, Intel Xeon).", "r²SCAN relaxation of the glass in our DFT code, 6 runs (105 atoms): 225 to 546 s each on 16 vCPUs (AMD EPYC, Intel Xeon).", "levels of the glass in our DFT code, once with HSE06 and twice with dielectric-dependent PBE0, 6 runs (105 atoms): 241 to 330 s each on 16 vCPUs (AMD EPYC).", "melt and quench of the film with PET-MAD, 16 runs (138 atoms): 1,509 to 2,746 s each on 4 vCPUs (AMD EPYC).", "relaxation of the sheet on the film with PET-MAD and D3, 16 runs (174 atoms): 357 to 805 s each on 4 vCPUs (AMD EPYC, Intel Xeon).", "r²SCAN+rVV10 relaxation of the stack in our DFT code, 16 runs (174 atoms): 94 to 498 s each on 16 vCPUs (AMD EPYC, Intel Xeon)."]}